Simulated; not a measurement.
{"formula": "Tb2CuGe4O12", "space_group": "P-1", "property": "refractive index and optical absorption", "method": {"name": "r²SCAN by independent particles, moved to HSE06's gap, without excitons, local fields, phonons or spin–orbit coupling", "program": "our DFT code", "known_error": "We have no test on magnets or with 4f electrons held in the core, and in our tests on 54 other crystals with direct gaps over 1.2 eV, it missed the refractive index measured below the gap by 3% on average."}, "notes": ["The onsets share the error of HSE06's gap. In our tests on nine magnetic oxides of copper, HSE06's gap was always wider than the measured one, by 1.4 eV on average.", "The remaining notes are on the crystal's structure and ground state.", "Tb is calculated as trivalent, with its 4f electrons held in the core, so their moment and levels are left out. Its PAW file is pslibrary's, regenerated with an added f projector that was set by agreement with VASP.", "Tb's filled 4f level can really lie above the anions' bands, and narrow the gap greatly.", "r²SCAN can choose the wrong magnetic order, or give one to a crystal that really has none."], "caution": "Some of these results are doubtful; see the notes after them.", "values": {"refractive_index_at_long_wavelengths": 1.74, "electronic_permittivity": 3.03, "refractive_index_at_589_nm": 1.76, "refractive_index_at_589_nm_by_polarisation": {"at 35° from b": 1.71, "at 21° from c": 1.78, "at 51° from a": 1.79}, "birefringence_at_long_wavelengths": 0.066, "birefringence_at_589_nm": 0.071, "abbe_number": 56, "onset_of_direct_absorption_at_1_per_μm_eV": 4.49, "onset_above_band_gap_eV": 0.06, "onset_of_direct_absorption_at_10_per_μm_eV": 5.92, "direct_absorption_at_589_nm_per_μm": 0, "efficiency_of_an_ideal_solar_cell_0.5_μm_thick_by_direct_absorption_percent": 0.0}, "structure": {"cell": {"a": 4.919, "b": 7.232, "c": 7.943, "alpha": 66.4, "beta": 87.1, "gamma": 77.28}, "sites": [["Tb", "2i", 0.0481, 0.7685, 0.4533], ["Cu", "1a", 0, 0, 0], ["Ge", "2i", 0.4208, 0.3829, 0.7961], ["Ge", "2i", 0.4608, 0.1677, 0.2218], ["O", "2i", 0.2192, 0.4214, 0.608], ["O", "2i", 0.2293, 0.0653, 0.3875], ["O", "2i", 0.2474, 1.0058, 0.7985], ["O", "2i", 0.2522, 0.7736, 0.1905], ["O", "2i", 0.2659, 0.3053, 0.0103], ["O", "2i", 0.4157, 0.6546, 0.7148]], "relaxed_in": "r²SCAN", "starting_structure": "a measured one from the Crystallography Open Database"}, "ground_state": {"method": "r²SCAN", "program": "our DFT code", "energy_above_hull_meV_per_atom": 21, "magnetic_order_without_4f_moments": "antiferromagnetic", "kind_of_order_is_decided_in_this_method": false}, "notes_on_the_results": {"notes": ["Every transition is moved up by 2.40 eV, which makes the least direct gap 4.49 eV, as in HSE06. The band gap in HSE06 is 4.43 eV, and without phonons nothing is absorbed between the two.", "The transition across r²SCAN's least direct gap is forbidden or nearly so: its Kane energy 2|p|²/m is under 0.01 eV. No transition at that point up to 3.0 eV higher has a mean Kane energy of 1 eV.", "Some polarisation reaches 1 per μm at 4.49 eV, and each has done so by 5.20 eV. But they don't all reach it at once until 5.68 eV.", "Up to 11 eV, the mean ε₂, smoothed, has a peak of 0.76 at 6.0 eV.", "The shift exceeds the gap that it corrects, so the strength of the absorption near the edge is uncertain. Where that absorption is strong, the index is uncertain too, even at long wavelengths. In a magnet one shift for all transitions is crude, and those within an ion's own shell, which colour many such crystals, are missing. The 4f electrons of Tb are held in the core, so every transition from or to them is missing, and the real crystal can absorb light below these onsets.", "The remaining notes are on the crystal's structure and ground state.", "The magnetic order is undecided, since the lowest states are too close to rank with confidence.", "The gap depends on the order: in r²SCAN and on the same k-points, another state, with a net moment of 1.0 μB per formula unit, has a gap that is 0.10 eV narrower.", "Without a U, the gap in r²SCAN of a compound with moments on an open d shell can be several times too narrow."]}, "run_times": {"this_property": ["Our DFT code, HSE06 single point with band energies (38 atoms, 18 k-points, bands at 6 k-points, spin-polarised): 13 min on 32 vCPUs (AMD EPYC).", "Our DFT code, r²SCAN single point with independent-particle optics, 2 runs (38 atoms, 80 k-points, spin-polarised): 83 s (1 k-point for the optics, 73 empty bands) and 84 min (130 empty bands) on 16 vCPUs.", "Together these used 30 vCPU-hours."]}}